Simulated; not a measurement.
{"material": "amorphous Al₇₃Mg₂₇ oxide", "nominal_atomic_percent": {"Al": 30.87, "Mg": 11.42, "O": 57.72}, "how_its_cells_were_made": "The learned potential PET-MAD-S 1.6 cooled 6 melts of about 97 atoms (starting temperature 3000 to 3600 K) at 65 to 80 K/ps, with its pressure corrected to DFT's, to 45% of their starting temperature, and then to 300 K in a few ps. VASP, in r²SCAN+rVV10 without spin, then relaxed each glass's atoms and volume at 0 K. Springs kept the hot anions from pairing. So fast a quench leaves more disorder than a real glass has, and the composition may really crystallise or unmix.", "cell": "Number 6 of 6. One cell's values scatter about the glass's.", "atoms_in_the_cell": {"Al": 30, "Mg": 12, "O": 57}, "structure": {"method": "A learned potential's quench, last relaxed in r²SCAN+rVV10 by our DFT code.", "cubic_cell_side_angstrom": 10.07, "positions_angstrom": {"Al": [[0.8, 8.59, 0.03], [5.58, 1.02, 9.64], [0.01, 1.12, 5.82], [3.48, 9.64, 1.2], [6.33, 2.36, 1.86], [2.04, 7.8, 2.87], [0.29, 3.31, 8.28], [7.59, 4.63, 8.17], [9.9, 6.02, 8.86], [6.63, 5.18, 3.02], [0.49, 8.86, 7.3], [3.19, 2.47, 1.16], [5.5, 0.09, 7.06], [5.28, 7.93, 10.0], [7.93, 7.66, 6.68], [1.86, 1.45, 3.41], [2.61, 4.65, 8.69], [3.01, 7.7, 7.45], [1.04, 4.04, 3.92], [8.15, 6.84, 0.71], [5.18, 6.23, 7.52], [4.39, 6.59, 2.01], [4.7, 0.81, 3.95], [5.14, 4.33, 0.16], [8.91, 1.33, 3.05], [0.48, 1.3, 0.47], [9.6, 8.7, 4.09], [6.2, 2.88, 5.09], [5.34, 3.21, 7.56], [2.4, 9.55, 5.44]], "Mg": [[4.94, 8.04, 4.89], [8.73, 3.6, 5.77], [9.23, 6.03, 3.68], [1.25, 5.95, 6.02], [4.17, 5.17, 4.89], [2.71, 2.87, 5.88], [8.98, 3.9, 1.04], [1.71, 4.89, 1.37], [6.73, 9.19, 2.08], [8.59, 0.83, 8.34], [2.84, 0.58, 8.33], [7.3, 9.98, 5.0]], "O": [[3.13, 1.09, 4.78], [4.51, 7.5, 8.5], [2.08, 6.14, 7.85], [9.55, 2.2, 7.14], [6.7, 0.41, 8.39], [1.99, 3.29, 7.7], [5.59, 2.25, 3.47], [6.1, 4.16, 1.71], [4.66, 3.51, 5.84], [6.99, 3.4, 6.79], [9.95, 4.91, 5.04], [0.91, 4.75, 9.59], [2.3, 3.11, 2.59], [0.43, 1.26, 2.24], [7.83, 6.28, 2.35], [1.92, 8.83, 1.38], [9.44, 7.42, 7.74], [5.73, 9.46, 3.76], [4.59, 1.65, 8.03], [9.86, 9.97, 9.72], [2.21, 1.39, 0.09], [3.46, 0.88, 2.36], [0.77, 9.97, 4.46], [8.57, 1.64, 4.77], [9.32, 4.68, 7.66], [4.22, 6.67, 6.13], [1.61, 7.98, 6.17], [3.82, 9.34, 6.73], [8.41, 9.66, 3.17], [6.46, 8.68, 6.37], [4.43, 4.72, 8.18], [6.5, 0.75, 1.09], [1.45, 0.42, 6.82], [4.87, 2.4, 0.58], [8.29, 5.39, 9.76], [1.81, 8.66, 8.64], [6.4, 3.67, 9.1], [9.62, 2.54, 9.74], [7.15, 4.27, 4.4], [5.84, 1.13, 5.64], [9.89, 7.18, 0.28], [2.71, 6.31, 2.23], [4.6, 8.29, 1.61], [0.41, 7.47, 3.27], [6.94, 6.18, 7.41], [8.09, 2.53, 2.11], [4.36, 9.75, 9.74], [8.56, 7.59, 5.02], [0.98, 2.42, 4.73], [2.37, 4.71, 4.89], [7.0, 8.09, 0.36], [5.22, 6.17, 3.51], [0.13, 4.61, 2.46], [3.26, 4.17, 0.3], [9.1, 9.71, 6.62], [5.12, 6.12, 0.49], [3.09, 8.52, 4.06]]}}, "density": {"method": "The volume that VASP's r²SCAN+rVV10 gave after the learned potential's quench.", "known_error": "It was 4% from the measured density (root mean square) in 45 oxide glasses and dense films.", "g_per_cm3": 3.27}, "thermal_conductivity": {"method": "Calculated by the harmonic theory of Allen and Feldman, in r²SCAN+rVV10 without spin, by our plane-wave PAW DFT code. That relaxed the cell's atoms again at its volume, to 0.003 eV/Å, and found its force constants by perturbation theory, at 500 eV and Γ. They were interpolated to 4×4×4 wavevectors, with the long-ranged forces of the Born charges. A mode's diffusivity sums its couplings to the others by the heat flux, and we gave that sum's delta function a Gaussian's standard deviation of 1.5 meV, which is four spacings of the lower half of the modes. The modes have Bose–Einstein statistics, and the structure is frozen at every temperature. Anharmonicity, the long free paths of sound waves, any electrons' heat and a film's interfaces are left out.", "known_error": "It usually reads low, and it failed its check on films. For about 55 bulk oxide glasses at room temperature, it gave a median 0.8 of the measured value, and 0.65 to 1.1 for eight in ten. About a quarter of those were measured as diffusivities, which we multiplied by our own heat capacities. For 19 oxide and nitride films the median was 0.8 too, but that range was 0.5 to 1.6, and it predicted the changes between one laboratory's films no better than assuming none. In–Zn and In–Ga–Zn oxides read 0.45 to 0.75, and no oxide of Hf or Zr could be checked. Other temperatures are nearly unchecked, and the cold values can be much lower still, as Si₃N₄'s was at 100 K.", "at_300_k_w_per_m_k": 1.6, "along_x_y_and_z_at_300_k_w_per_m_k": [1.61, 1.57, 1.63], "by_temperature_w_per_m_k": {"100 K": 0.598, "150 K": 0.962, "200 K": 1.24, "250 K": 1.45, "300 K": 1.6, "400 K": 1.79, "500 K": 1.9, "600 K": 1.97}}, "dielectric_response": {"method": "Perturbation theory in r²SCAN+rVV10 by our DFT code, on a shifted 2×2×2 mesh, with the ions' part from the harmonic modes at Γ. One soft mode can dominate that part in a cell.", "known_error": "These weren't themselves checked against measurements. In 356 oxide cells both constants were a median 2% above those of a method in VASP, whose static constant erred by about 25% against measured oxides. That one was 1.6 to 1.8 times too high for five of nine films with much La or Zr, and only 0.4 to 0.6 of the four highest measured constants, those of Nb₂O₅, SrTa₂O₆, LaLuO₃ and a bismuth borate.", "electronic_dielectric_constant": 2.88, "static_dielectric_constant": 11.6, "mean_born_charges_e": {"Al": 2.74, "Mg": 2.05, "O": -1.87}}, "run_times": ["r²SCAN+rVV10 relaxation, perturbation theory with a field and Allen–Feldman sums in our DFT code (99 atoms): 329 s on 16 vCPUs (AMD EPYC)."]}